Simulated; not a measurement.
{"formula": "Sr2AlO4", "space_group": "I4/mmm", "property": "magnetocrystalline anisotropy and orbital moments", "method": {"name": "r²SCAN with spin–orbit coupling, by second variation with a local stand-in for r²SCAN's exchange–correlation kernel in the spins' response", "program": "dft", "known_error": "On 20 ferromagnetic metals in our tests, given their measured structures and orders, it had the measured easy direction for 15 and the anisotropy constant within a factor of two for 10, but another order can reverse its sign."}, "notes": ["These values belong to the calculated collinear order, which may well not be the real one, and another order would have others.", "The finest k-mesh has 4,096 points, with 61 empty bands and a smearing of 0.1 eV.", "An element's sites are numbered as they come in the structure.", "The remaining notes are on the crystal's structure and ground state.", "Without a U, r²SCAN can turn an insulating oxide or halide with moments into a metal.", "r²SCAN can give a metal moments that are too large, or that the real one lacks, and can choose the wrong order."], "values": {"anisotropy_constant_MJ_per_m3": null}, "structure": {"cell": {"a": 3.804, "c": 12.439}, "sites": [["Sr", "4e", 0, 0, 0.3574], ["Al", "2a", 0, 0, 0], ["O", "4c", 0, 0.5, 0], ["O", "4e", 0, 0, 0.1548]], "relaxed_in": "r²SCAN", "starting_structure": "a calculated one from the Alexandria database"}, "ground_state": {"method": "r²SCAN", "program": "dft", "energy_above_hull_meV_per_atom": 60, "magnetic_order": "ferromagnetic"}, "notes_on_the_results": {"notes": ["None of the figures below is given as a value, since it is an oxide or a halide that comes out as a metal, which is often false and then spoils the anisotropy.", "Spin–orbit coupling is added to the collinear state by second variation. In r²SCAN the spin moments within atomic spheres are O1 0.23, O2 0.23 μB. The net spin moment gives μ₀M = 0.13 T.", "The spins come out lying in the plane at right angles to c. Along c they cost 0.0038 meV per magnetic atom more, so K = −0.0273 MJ/m³, to within about 0.0235 from the k-points and their smearing.", "Orbital moments within atomic spheres, in second variation, with the spins along c and then along a, and positive where parallel to the atom's spin: O1 0.001 and 0.005; O2 0.005 and 0.003 μB."]}, "run_times": {"this_property": ["r²SCAN single point with force-theorem magnetic anisotropy (7 atoms, 512 k-points, spin-polarised): 34 s on 4 vCPUs (AMD EPYC).", "r²SCAN single point with force-theorem magnetic anisotropy (7 atoms, 512 k-points, 4,096-point k-mesh for the non-self-consistent bands, spin-polarised): 36 s on 16 vCPUs (AMD EPYC).", "pymatgen, Ewald sums of magnetic dipoles: 1 s on 4 vCPUs (Intel Xeon).", "Together these used 12 vCPU-minutes."]}}